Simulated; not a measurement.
{"material": "monolayer ZrSe₃ on Au(100)", "family": "contacts to monolayer semiconductors", "design": {"channel": "ZrSe3", "contact": "Au", "face": "(100)"}, "system": "monolayer ZrSe₃ on Au(100)", "channel": "ZrSe₃", "contact": "Au", "contact_structure": "fcc", "contact_face": "(100)", "method": "One unstrained sheet on a slab of the contact, relaxed in r²SCAN+rVV10 by our DFT code, with 0.1 eV of Gaussian smearing, from a structure that the learned potential PET-MAD had chosen and relaxed. The free sheet's HSE06 band edges, with spin–orbit shifts from r²SCAN in VASP, are placed by the electrostatic potential at the sheet's innermost atoms. The values are the cells' weighted mean.", "check_against_measurements": {"summary": "Against published spectra of 18 monolayers on clean conductors (such as those of Bruix et al.), hole barriers were 0.20 eV off (root mean square, and 0.64 at worst), and the change from one channel to another 0.13 eV off, while three monolayer transistors' electron barriers (Xing et al. and Liu et al.) were 0.16 to 0.63 eV under the calculated ones. The change from one contact to another is much less sure: in those spectra it was 0.23 eV off, no better than predicting no change (0.20), and in devices, mostly of thicker flakes that were calculated as one sheet, it was 0.34 eV off against 0.42, a gain that rests on one laboratory's series, with only 5 of 14 large calculated changes measured at half their size or more. One more measured contact gave no result, as its relaxation didn't settle. A later comparison, with one spectrum each of MoSSe, WSSe, PtTe₂, phosphorene, arsenene and PbI₂ (such as that of Sakano et al.), was worse: their hole barriers were 0.38 eV off (0.73 for phosphorene), and a change of channel 0.41 eV, against 0.73 for predicting none. Beyond those, only the dichalcogenides of Mo and W, PtSe₂, InSe and GaSe were compared. The other properties, the metallic compounds and most of the other contacts weren't.", "properties": {"electron barrier": {"bar": "missed, with an error of 0.23 eV in a change of contact in spectra, against 0.20 for predicting no change, though it met the bar in devices and, over all the spectra, for a change of channel", "least_change_taken_as_resolved": "0.45 eV"}, "hole barrier": {"bar": "missed, with an error of 0.23 eV in a change of contact in spectra, against 0.20 for predicting no change, though it met the bar in devices and, over all the spectra, for a change of channel", "least_change_taken_as_resolved": "0.45 eV"}}, "failed": {"a barrier's change between two contacts, against spectra": "an error in a change of 0.23 eV, against a bar of 0.40 and 0.20 for predicting no change, though it beat that against devices"}}, "limits": "This is an ideal, clean and static contact to an undoped sheet, unlike a metal that is evaporated straight onto one. The free sheet's edges are moved rigidly, which leaves out the contact's screening of the gap and the mixing of their states. Barriers read from transistors can be far lower. Only pure Fe, Co and Ni have spin, and no charge density wave is looked for, though a contact's free top layer can relax into one. The sheet can shift one thin slab's work function by up to about 0.3 eV.", "caution": "Some of these results are doubtful; see the notes after them.", "definitions": "The electron barrier is the sheet's conduction edge less the Fermi level, and the hole barrier the Fermi level less its valence edge. The spacing is between the two facing planes of atoms. The work of separation parts the two without letting either relax.", "free_sheet": {"structure": "ZrSe₃ type", "lattice_A": [3.761, 5.448], "ionisation_energy_eV": 5.752, "electron_affinity_eV": 4.528}, "values": {"electron_barrier_eV": 0.509, "hole_barrier_eV": 0.714, "work_function_of_slab_underside_eV": 5.165, "vacuum_level_change_on_adding_sheet_eV": -0.069, "rigid_work_of_separation_J_per_m2": 1.056, "spacing_between_outer_planes_A": 2.569}, "cells": [{"contact_thickness": "5 planes", "contact_strains": [0.0256, -0.0095], "area_A2": 102.46, "weight": 0.5, "values": {"electron_barrier_eV": 0.518, "hole_barrier_eV": 0.706, "work_function_of_slab_underside_eV": 5.173, "vacuum_level_change_on_adding_sheet_eV": -0.07, "rigid_work_of_separation_J_per_m2": 1.052, "spacing_between_outer_planes_A": 2.57}, "largest_force_eV_per_A": 0.025, "structure_from_learned_potential": {"cell_A": [[-7.522, 5.448, 0.0], [-3.761, -10.897, 0.0], [0.0, 0.0, 30.982]], "symbols": ["Zr", "Zr", "Se", "Se", "Se", "Se", "Se", "Se", "Zr", "Zr", "Se", "Se", "Se", "Se", "Se", "Se", "Zr", "Zr", "Se", "Se", "Se", "Se", "Se", "Se", "Zr", "Zr", "Se", "Se", "Se", "Se", "Se", "Se", "Zr", "Zr", "Se", "Se", "Se", "Se", "Se", "Se", "Au", "Au", "Au", "Au", "Au", "Au", "Au", "Au", "Au", "Au", "Au", "Au", "Au", "Au", "Au", "Au", "Au", "Au", "Au", "Au", "Au", "Au", "Au", "Au", "Au", "Au", "Au", "Au", "Au", "Au", "Au", "Au", "Au", "Au", "Au", "Au", "Au", "Au", "Au", "Au", "Au", "Au", "Au", "Au", "Au", "Au", "Au", "Au", "Au", "Au", "Au", "Au", "Au", "Au", "Au", "Au", "Au", "Au", "Au", "Au"], "positions_A": [[-14.151, -5.923, 22.349], [-12.264, -3.204, 19.341], [-14.144, -4.531, 17.808], [-12.257, -4.754, 23.969], [-14.083, -1.81, 17.736], [-12.259, -1.644, 23.939], [-14.145, -3.188, 21.313], [-12.263, -0.459, 20.333], [-14.138, -0.463, 22.322], [-12.27, 2.253, 19.307], [-14.163, 0.96, 17.701], [-12.259, 0.707, 23.956], [-14.138, 3.66, 17.807], [-12.274, 3.792, 23.958], [-14.147, 2.268, 21.285], [-12.252, 4.986, 20.361], [-10.385, -5.923, 22.321], [-8.509, -3.203, 19.297], [-10.464, -4.628, 17.802], [-8.502, -4.749, 23.958], [-10.375, -1.892, 17.777], [-8.506, -1.647, 23.94], [-10.372, -3.2, 21.302], [-8.497, -0.464, 20.337], [-10.381, -0.463, 22.314], [-8.493, 2.251, 19.29], [-10.35, 0.862, 17.724], [-8.51, 0.704, 23.957], [-10.431, 3.557, 17.731], [-8.496, 3.792, 23.957], [-10.379, 2.252, 21.279], [-8.53, 4.966, 20.364], [-6.62, -0.464, 22.326], [-4.73, 2.296, 19.319], [-6.539, 0.955, 17.768], [-4.749, 0.696, 23.982], [-6.635, 3.641, 17.821], [-4.737, 3.798, 23.935], [-6.623, 2.254, 21.294], [-4.728, 4.991, 20.337], [-5.663, 1.736, 15.239], [-2.813, 0.904, 15.225], [0.018, 0.082, 15.231], [-6.617, -1.017, 15.226], [-3.787, -1.82, 15.221], [-0.898, -2.641, 15.174], [-7.577, -3.743, 15.238], [-4.693, -4.554, 15.18], [-1.811, -5.345, 15.216], [-8.513, -6.432, 15.161], [-5.633, -7.256, 15.234], [-2.781, -8.07, 15.239], [-6.582, 3.632, 13.181], [-7.522, -8.172, 13.181], [-4.701, -9.08, 13.181], [-7.522, 0.908, 13.181], [-4.701, 0.0, 13.181], [-1.88, -0.908, 13.181], [-8.462, -1.816, 13.181], [-5.642, -2.724, 13.181], [-2.821, -3.632, 13.181], [-9.403, -4.54, 13.181], [-6.582, -5.448, 13.181], [-3.761, -6.356, 13.181], [-3.761, -10.896, 11.111], [-8.462, -6.356, 11.111], [-5.642, -7.264, 11.111], [-0.94, -2.724, 11.111], [-5.642, 1.816, 11.111], [-2.821, 0.908, 11.111], [-1.88, -5.448, 11.111], [-6.582, -0.908, 11.111], [-3.761, -1.816, 11.111], [-2.821, -8.172, 11.111], [-7.522, -3.632, 11.111], [-4.701, -4.54, 11.111], [-4.701, -9.08, 9.035], [-9.403, -4.54, 9.035], [-6.582, -5.448, 9.035], [-1.88, -0.908, 9.035], [-6.582, 3.632, 9.035], [-7.522, -8.172, 9.035], [-2.821, -3.632, 9.035], [-7.522, 0.908, 9.035], [-4.701, 0.0, 9.035], [-3.761, -6.356, 9.035], [-8.462, -1.816, 9.035], [-5.642, -2.724, 9.035], [-5.642, -7.264, 7.0], [-2.821, -8.172, 7.0], [-7.522, -3.632, 7.0], [-2.821, 0.908, 7.0], [-3.761, -10.896, 7.0], [-8.462, -6.356, 7.0], [-3.761, -1.816, 7.0], [-0.94, -2.724, 7.0], [-5.642, 1.816, 7.0], [-4.701, -4.54, 7.0], [-1.88, -5.448, 7.0], [-6.582, -0.908, 7.0]]}, "structure_after_dft": {"cell_A": [[-7.522, 5.448, 0.0], [-3.761, -10.897, 0.0], [0.0, 0.0, 30.982]], "symbols": ["Zr", "Zr", "Se", "Se", "Se", "Se", "Se", "Se", "Zr", "Zr", "Se", "Se", "Se", "Se", "Se", "Se", "Zr", "Zr", "Se", "Se", "Se", "Se", "Se", "Se", "Zr", "Zr", "Se", "Se", "Se", "Se", "Se", "Se", "Zr", "Zr", "Se", "Se", "Se", "Se", "Se", "Se", "Au", "Au", "Au", "Au", "Au", "Au", "Au", "Au", "Au", "Au", "Au", "Au", "Au", "Au", "Au", "Au", "Au", "Au", "Au", "Au", "Au", "Au", "Au", "Au", "Au", "Au", "Au", "Au", "Au", "Au", "Au", "Au", "Au", "Au", "Au", "Au", "Au", "Au", "Au", "Au", "Au", "Au", "Au", "Au", "Au", "Au", "Au", "Au", "Au", "Au", "Au", "Au", "Au", "Au", "Au", "Au", "Au", "Au", "Au", "Au"], "positions_A": [[-14.144, -5.918, 22.279], [-12.254, -3.194, 19.294], [-14.144, -4.514, 17.758], [-12.255, -4.74, 23.896], [-14.104, -1.84, 17.713], [-12.257, -1.637, 23.883], [-14.141, -3.188, 21.279], [-12.26, -0.459, 20.278], [-14.136, -0.461, 22.257], [-12.264, 2.256, 19.263], [-14.155, 0.95, 17.689], [-12.258, 0.716, 23.884], [-14.138, 3.648, 17.758], [-12.265, 3.802, 23.9], [-14.14, 2.266, 21.256], [-12.253, 4.986, 20.304], [-10.381, -5.918, 22.26], [-8.506, -3.194, 19.262], [-10.433, -4.58, 17.759], [-8.497, -4.738, 23.887], [-10.374, -1.869, 17.741], [-8.503, -1.64, 23.888], [-10.37, -3.19, 21.272], [-8.494, -0.462, 20.288], [-10.378, -0.459, 22.255], [-8.49, 2.257, 19.264], [-10.347, 0.886, 17.707], [-8.504, 0.712, 23.888], [-10.416, 3.579, 17.71], [-8.493, 3.804, 23.9], [-10.381, 2.258, 21.257], [-8.515, 4.974, 20.302], [-6.617, -0.465, 22.266], [-4.74, 2.283, 19.29], [-6.567, 0.951, 17.746], [-4.744, 0.706, 23.907], [-6.629, 3.618, 17.77], [-4.733, 3.807, 23.882], [-6.624, 2.257, 21.275], [-4.731, 4.989, 20.285], [-5.659, 1.758, 15.191], [-2.822, 0.902, 15.157], [0.008, 0.05, 15.168], [-6.613, -0.987, 15.16], [-3.779, -1.837, 15.174], [-0.9, -2.657, 15.141], [-7.566, -3.733, 15.196], [-4.695, -4.554, 15.137], [-1.824, -5.356, 15.163], [-8.508, -6.415, 15.123], [-5.635, -7.241, 15.178], [-2.789, -8.092, 15.186], [-6.582, 3.632, 13.162], [-7.522, -8.172, 13.162], [-4.701, -9.08, 13.162], [-7.522, 0.908, 13.162], [-4.701, 0.0, 13.162], [-1.88, -0.908, 13.162], [-8.462, -1.816, 13.162], [-5.642, -2.724, 13.162], [-2.821, -3.632, 13.162], [-9.403, -4.54, 13.162], [-6.582, -5.448, 13.162], [-3.761, -6.356, 13.162], [-3.761, -10.896, 11.137], [-8.462, -6.356, 11.137], [-5.642, -7.264, 11.137], [-0.94, -2.724, 11.137], [-5.642, 1.816, 11.137], [-2.821, 0.908, 11.137], [-1.88, -5.448, 11.137], [-6.582, -0.908, 11.137], [-3.761, -1.816, 11.137], [-2.821, -8.172, 11.137], [-7.522, -3.632, 11.137], [-4.701, -4.54, 11.137], [-4.701, -9.08, 9.112], [-9.403, -4.54, 9.112], [-6.582, -5.448, 9.112], [-1.88, -0.908, 9.112], [-6.582, 3.632, 9.112], [-7.522, -8.172, 9.112], [-2.821, -3.632, 9.112], [-7.522, 0.908, 9.112], [-4.701, 0.0, 9.112], [-3.761, -6.356, 9.112], [-8.462, -1.816, 9.112], [-5.642, -2.724, 9.112], [-5.642, -7.264, 7.116], [-2.821, -8.172, 7.116], [-7.522, -3.632, 7.116], [-2.821, 0.908, 7.116], [-3.761, -10.896, 7.116], [-8.462, -6.356, 7.116], [-3.761, -1.816, 7.116], [-0.94, -2.724, 7.116], [-5.642, 1.816, 7.116], [-4.701, -4.54, 7.116], [-1.88, -5.448, 7.116], [-6.582, -0.908, 7.116]]}}, {"contact_thickness": "6 planes", "contact_strains": [0.0256, -0.0095], "area_A2": 102.46, "weight": 0.5, "values": {"electron_barrier_eV": 0.501, "hole_barrier_eV": 0.723, "work_function_of_slab_underside_eV": 5.157, "vacuum_level_change_on_adding_sheet_eV": -0.068, "rigid_work_of_separation_J_per_m2": 1.059, "spacing_between_outer_planes_A": 2.567}, "largest_force_eV_per_A": 0.007, "structure_from_learned_potential": {"cell_A": [[-7.522, 5.448, 0.0], [-3.761, -10.897, 0.0], [0.0, 0.0, 33.073]], "symbols": ["Zr", "Zr", "Se", "Se", "Se", "Se", "Se", "Se", "Zr", "Zr", "Se", "Se", "Se", "Se", "Se", "Se", "Zr", "Zr", "Se", "Se", "Se", "Se", "Se", "Se", "Zr", "Zr", "Se", "Se", "Se", "Se", "Se", "Se", "Zr", "Zr", "Se", "Se", "Se", "Se", "Se", "Se", "Au", "Au", "Au", "Au", "Au", "Au", "Au", "Au", "Au", "Au", "Au", "Au", "Au", "Au", "Au", "Au", "Au", "Au", "Au", "Au", "Au", "Au", "Au", "Au", "Au", "Au", "Au", "Au", "Au", "Au", "Au", "Au", "Au", "Au", "Au", "Au", "Au", "Au", "Au", "Au", "Au", "Au", "Au", "Au", "Au", "Au", "Au", "Au", "Au", "Au", "Au", "Au", "Au", "Au", "Au", "Au", "Au", "Au", "Au", "Au", "Au", "Au", "Au", "Au", "Au", "Au", "Au", "Au", "Au", "Au", "Au", "Au"], "positions_A": [[-14.142, -5.92, 24.439], [-12.255, -3.2, 21.43], [-14.136, -4.526, 19.896], [-12.249, -4.751, 26.059], [-14.075, -1.808, 19.825], [-12.25, -1.64, 26.028], [-14.136, -3.184, 23.403], [-12.255, -0.455, 22.421], [-14.13, -0.459, 24.411], [-12.262, 2.256, 21.396], [-14.155, 0.964, 19.788], [-12.251, 0.711, 26.045], [-14.131, 3.665, 19.896], [-12.267, 3.795, 26.047], [-14.14, 2.272, 23.373], [-12.243, 4.99, 22.451], [-10.378, -5.919, 24.411], [-8.502, -3.199, 21.385], [-10.456, -4.624, 19.89], [-8.494, -4.746, 26.048], [-10.367, -1.888, 19.865], [-8.498, -1.644, 26.028], [-10.363, -3.196, 23.391], [-8.488, -0.46, 22.426], [-10.372, -0.459, 24.403], [-8.484, 2.255, 21.379], [-10.341, 0.866, 19.813], [-8.501, 0.707, 26.046], [-10.423, 3.56, 19.818], [-8.488, 3.795, 26.047], [-10.371, 2.256, 23.367], [-8.522, 4.97, 22.453], [-6.612, -0.461, 24.416], [-4.722, 2.3, 21.41], [-6.531, 0.961, 19.856], [-4.742, 0.698, 26.073], [-6.625, 3.646, 19.91], [-4.729, 3.801, 26.024], [-6.615, 2.258, 23.383], [-4.72, 4.995, 22.426], [-5.664, 1.734, 17.327], [-2.813, 0.91, 17.311], [0.02, 0.09, 17.319], [-6.618, -1.021, 17.314], [-3.785, -1.816, 17.307], [-0.895, -2.634, 17.26], [-7.577, -3.745, 17.326], [-4.691, -4.55, 17.266], [-1.807, -5.338, 17.304], [-8.514, -6.434, 17.25], [-5.631, -7.252, 17.32], [-2.777, -8.063, 17.326], [-6.582, 3.632, 15.269], [-7.522, -8.172, 15.269], [-4.701, -9.08, 15.269], [-7.522, 0.908, 15.269], [-4.701, 0.0, 15.269], [-1.88, -0.908, 15.269], [-8.462, -1.816, 15.269], [-5.642, -2.724, 15.269], [-2.821, -3.632, 15.269], [-9.403, -4.54, 15.269], [-6.582, -5.448, 15.269], [-3.761, -6.356, 15.269], [-3.761, -10.896, 13.192], [-8.462, -6.356, 13.192], [-5.642, -7.264, 13.192], [-0.94, -2.724, 13.192], [-5.642, 1.816, 13.192], [-2.821, 0.908, 13.192], [-1.88, -5.448, 13.192], [-6.582, -0.908, 13.192], [-3.761, -1.816, 13.192], [-2.821, -8.172, 13.192], [-7.522, -3.632, 13.192], [-4.701, -4.54, 13.192], [-4.701, -9.08, 11.114], [-9.403, -4.54, 11.114], [-6.582, -5.448, 11.114], [-1.88, -0.908, 11.114], [-6.582, 3.632, 11.114], [-7.522, -8.172, 11.114], [-2.821, -3.632, 11.114], [-7.522, 0.908, 11.114], [-4.701, 0.0, 11.114], [-3.761, -6.356, 11.114], [-8.462, -1.816, 11.114], [-5.642, -2.724, 11.114], [-5.642, -7.264, 9.036], [-2.821, -8.172, 9.036], [-7.522, -3.632, 9.036], [-2.821, 0.908, 9.036], [-3.761, -10.896, 9.036], [-8.462, -6.356, 9.036], [-3.761, -1.816, 9.036], [-0.94, -2.724, 9.036], [-5.642, 1.816, 9.036], [-4.701, -4.54, 9.036], [-1.88, -5.448, 9.036], [-6.582, -0.908, 9.036], [-6.582, -5.448, 7.0], [-3.761, -6.356, 7.0], [-8.462, -1.816, 7.0], [-7.522, -8.172, 7.0], [-4.701, -9.08, 7.0], [-9.403, -4.54, 7.0], [-4.701, 0.0, 7.0], [-1.88, -0.908, 7.0], [-6.582, 3.632, 7.0], [-5.642, -2.724, 7.0], [-2.821, -3.632, 7.0], [-7.522, 0.908, 7.0]]}, "structure_after_dft": {"cell_A": [[-7.522, 5.448, 0.0], [-3.761, -10.897, 0.0], [0.0, 0.0, 33.073]], "symbols": ["Zr", "Zr", "Se", "Se", "Se", "Se", "Se", "Se", "Zr", "Zr", "Se", "Se", "Se", "Se", "Se", "Se", "Zr", "Zr", "Se", "Se", "Se", "Se", "Se", "Se", "Zr", "Zr", "Se", "Se", "Se", "Se", "Se", "Se", "Zr", "Zr", "Se", "Se", "Se", "Se", "Se", "Se", "Au", "Au", "Au", "Au", "Au", "Au", "Au", "Au", "Au", "Au", "Au", "Au", "Au", "Au", "Au", "Au", "Au", "Au", "Au", "Au", "Au", "Au", "Au", "Au", "Au", "Au", "Au", "Au", "Au", "Au", "Au", "Au", "Au", "Au", "Au", "Au", "Au", "Au", "Au", "Au", "Au", "Au", "Au", "Au", "Au", "Au", "Au", "Au", "Au", "Au", "Au", "Au", "Au", "Au", "Au", "Au", "Au", "Au", "Au", "Au", "Au", "Au", "Au", "Au", "Au", "Au", "Au", "Au", "Au", "Au", "Au", "Au"], "positions_A": [[-14.136, -5.912, 24.344], [-12.247, -3.188, 21.355], [-14.135, -4.52, 19.826], [-12.247, -4.732, 25.96], [-14.098, -1.828, 19.783], [-12.249, -1.631, 25.948], [-14.132, -3.182, 23.341], [-12.25, -0.452, 22.346], [-14.128, -0.454, 24.323], [-12.255, 2.261, 21.332], [-14.142, 0.949, 19.758], [-12.25, 0.722, 25.949], [-14.13, 3.646, 19.826], [-12.256, 3.809, 25.967], [-14.133, 2.271, 23.323], [-12.245, 4.991, 22.371], [-10.372, -5.911, 24.326], [-8.499, -3.19, 21.326], [-10.422, -4.575, 19.823], [-8.489, -4.731, 25.952], [-10.366, -1.858, 19.808], [-8.494, -1.634, 25.954], [-10.362, -3.184, 23.335], [-8.486, -0.456, 22.355], [-10.368, -0.452, 24.322], [-8.481, 2.265, 21.331], [-10.341, 0.898, 19.78], [-8.494, 0.719, 25.955], [-10.406, 3.59, 19.779], [-8.483, 3.812, 25.965], [-10.37, 2.266, 23.325], [-8.506, 4.98, 22.368], [-6.608, -0.458, 24.332], [-4.728, 2.286, 21.35], [-6.562, 0.951, 19.811], [-4.734, 0.714, 25.972], [-6.619, 3.626, 19.832], [-4.724, 3.813, 25.946], [-6.613, 2.263, 23.338], [-4.723, 4.994, 22.35], [-5.662, 1.762, 17.265], [-2.823, 0.903, 17.228], [0.009, 0.048, 17.239], [-6.614, -0.984, 17.23], [-3.776, -1.835, 17.245], [-0.902, -2.659, 17.21], [-7.56, -3.732, 17.266], [-4.694, -4.553, 17.208], [-1.83, -5.357, 17.236], [-8.505, -6.413, 17.195], [-5.639, -7.242, 17.25], [-2.79, -8.095, 17.258], [-6.582, 3.632, 15.226], [-7.522, -8.172, 15.226], [-4.701, -9.08, 15.226], [-7.522, 0.908, 15.226], [-4.701, 0.0, 15.226], [-1.88, -0.908, 15.226], [-8.462, -1.816, 15.226], [-5.642, -2.724, 15.226], [-2.821, -3.632, 15.226], [-9.403, -4.54, 15.226], [-6.582, -5.448, 15.226], [-3.761, -6.356, 15.226], [-3.761, -10.896, 13.199], [-8.462, -6.356, 13.199], [-5.642, -7.264, 13.199], [-0.94, -2.724, 13.199], [-5.642, 1.816, 13.199], [-2.821, 0.908, 13.199], [-1.88, -5.448, 13.199], [-6.582, -0.908, 13.199], [-3.761, -1.816, 13.199], [-2.821, -8.172, 13.199], [-7.522, -3.632, 13.199], [-4.701, -4.54, 13.199], [-4.701, -9.08, 11.181], [-9.403, -4.54, 11.181], [-6.582, -5.448, 11.181], [-1.88, -0.908, 11.181], [-6.582, 3.632, 11.181], [-7.522, -8.172, 11.181], [-2.821, -3.632, 11.181], [-7.522, 0.908, 11.181], [-4.701, 0.0, 11.181], [-3.761, -6.356, 11.181], [-8.462, -1.816, 11.181], [-5.642, -2.724, 11.181], [-5.642, -7.264, 9.156], [-2.821, -8.172, 9.156], [-7.522, -3.632, 9.156], [-2.821, 0.908, 9.156], [-3.761, -10.896, 9.156], [-8.462, -6.356, 9.156], [-3.761, -1.816, 9.156], [-0.94, -2.724, 9.156], [-5.642, 1.816, 9.156], [-4.701, -4.54, 9.156], [-1.88, -5.448, 9.156], [-6.582, -0.908, 9.156], [-6.582, -5.448, 7.153], [-3.761, -6.356, 7.153], [-8.462, -1.816, 7.153], [-7.522, -8.172, 7.153], [-4.701, -9.08, 7.153], [-9.403, -4.54, 7.153], [-4.701, 0.0, 7.153], [-1.88, -0.908, 7.153], [-6.582, 3.632, 7.153], [-5.642, -2.724, 7.153], [-2.821, -3.632, 7.153], [-7.522, 0.908, 7.153]]}}], "notes_on_the_results": {"notes": ["a bond in the sheet has changed by over 10%, so the barriers only say where the free sheet's edges would lie"]}, "run_times": ["starting structure from the learned potential PET-MAD, 2 runs (100 to 112 atoms): 31 to 58 s each on 16 vCPUs (AMD EPYC, Intel Xeon).", "r²SCAN+rVV10 relaxation in our DFT code, 2 runs (100 to 112 atoms): 840 to 1,123 s each on 60 vCPUs (Intel Xeon).", "r²SCAN+rVV10 single point in our DFT code, 2 runs (100 to 112 atoms): 156 to 247 s each on 60 vCPUs (AMD EPYC).", "r²SCAN+rVV10 single points on the whole and its two parts in our DFT code, 2 runs (100 to 112 atoms): 206 to 235 s each on 60 vCPUs (Intel Xeon)."]}